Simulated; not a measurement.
{"formula": "CuSiO3·H2O", "space_group": "R-3", "property": "relaxed structure and ground state", "method": {"name": "RPBE", "program": "dft", "in_general": "The crystal is relaxed with density functional theory in a plane-wave PAW code, using RPBE, a GGA functional, with spin. DFT starts from a learned potential's guess (PET-MAD or PET-OMat) where that lies near the starting structure, and from the starting structure too where the guess goes far. A few collinear magnetic orders are tried wherever a moment survives, and the relaxation keeps the starting symmetry unless such an order lowers it. All this is at 0 K, for perfectly ordered crystals, without zero-point energy, spin–orbit coupling, a Hubbard U or long-range dispersion forces."}, "structure": {"cell": {"a": 14.945, "c": 7.961}, "sites": [["Cu", "18f", 0.0069, 0.4071, 0.4377], ["H", "18f", 0.0271, 0.1477, 0.9567], ["H", "18f", 0.0568, 0.8918, 0.1923], ["Si", "18f", 0.0417, 0.8246, 0.5412], ["O", "18f", 0.0181, 0.7198, 0.4361], ["O", "18f", 0.0433, 0.8673, 0.076], ["O", "18f", 0.0643, 0.5594, 0.3806], ["O", "18f", 0.0709, 0.1803, 0.4208]], "relaxed_in": "RPBE", "starting_structure": "a measured one from the Crystallography Open Database", "before_relaxation": {"space_group": "R-3", "cell": {"a": 14.566, "c": 7.778}, "sites": [["Cu", "18f", 0.0039, 0.4065, 0.437], ["H", "18f", 0.04, 0.146, 0.941], ["H", "18f", 0.053, 0.891, 0.18], ["Si", "18f", 0.0418, 0.8244, 0.5413], ["O", "18f", 0.0188, 0.7193, 0.4359], ["O", "18f", 0.0398, 0.8578, 0.0785], ["O", "18f", 0.0656, 0.5588, 0.3806], ["O", "18f", 0.0715, 0.1809, 0.4173]]}}, "values": {"volume_Å3_per_atom": 10.69, "density_g_per_cm3": 3.06, "formation_energy_eV_per_atom": -1.398, "band_gap_eV": 0.97, "least_direct_gap_eV": 0.97, "magnetic_order": "antiferromagnetic", "net_spin_moment_μB_per_formula_unit": 0.0, "largest_atomic_spin_moment_μB": 0.6}, "measured": ["Measured at an unlisted temperature: a = 14.566 Å and c = 7.778 Å (Ribbe et al., American Mineralogist 62, 807, 1977; COD 9000576). The relaxed volume is 7.8% larger. In the measured cell, the relaxed fractional coordinates put every atom but H within 0.13 Å of its measured place, and every H within 0.24 Å. A measured place of H is often rough, above all where it was found with X-rays, which hardly see H and put it too near the atom that it is bonded to."], "notes_on_the_results": {"notes": ["Relaxed CuSiO₃·H₂O: space group R-3, 48 atoms in the primitive cell, 10.69 Å³ per atom, 3.06 g/cm³", "Neighbours: Cu has 5 O (4 at 1.98 to 2.04 and 1 at 2.68 Å) [1 more O at 2.79 Å]. H1 has 1 O at 0.99 Å, and faces 1 O at 1.70 Å (O–H···O 161°). H2 has 1 O at 0.98 Å, and faces 1 O at 1.95 Å (O–H···O 165°). Si has 4 O (1 at 1.64, 1 at 1.65 and 2 at 1.67 Å) [SiO₄ tetrahedron, angles 106 to 112°]. O1 and O3 have 1 Si at 1.64 to 1.65 Å and 2 Cu at 1.98 to 2.04 Å. O2 has 2 H at 0.98 and 0.99 Å (109° apart) and 1 Cu at 2.68 Å. O4 has 2 Si at 1.67 Å (132° apart). The shortest Cu–Cu distance is 3.05 Å, Si–Si 3.05 Å and Cu–Si 3.17 Å.", "DFT ends in this structure both from the starting structure and from a learned potential's guess.", "Formation energy: −1.398 eV per atom, from fcc Cu (space group Fm-3m), H₂ molecules, Si (space group Fd-3m) and O₂ molecules.", "Magnetism: antiferromagnetic, with no net moment. Spins are opposed in all of the Cu–Cu pairs at 3.05 Å and in all at 3.22 Å. The spins form (001) layers 1.0 to 1.7 Å apart, two up and two down. The moments within atomic spheres, whose radii are about 0.4 of each atom's shortest bond and so grow with it, are Cu ±0.60 μB.", "This is the lowest state found from 13 collinear starts. On the structure relaxed from parallel spins, rougher runs with fewer k-points give the states these energies in meV per Cu, by the share of Cu–Cu pairs that are opposed: this order (all at 3.03 Å and all at 3.22 Å), −28; all at 3.03 Å and 2/3 at 3.22 Å, −21; none at 3.03 Å and all at 3.22 Å, −19.5; 2/3 at 3.03 Å and 2/3 at 3.22 Å, −18.4; parallel, 0. With each relaxed and with the full k-points, this state lies 30 meV per Cu below parallel spins. The list leaves out further states, from −15.8 up.", "Band gap (RPBE): 0.97 eV, direct. That is in the zone of the magnetic cell, which is twice as large as the crystal's primitive cell and folds its bands."]}, "run_times": {"this_calculation": ["The learned potential PET-MAD, first guess at the structure, which DFT may not use (48 atoms): 19 s on 4 vCPUs (Intel Xeon).", "RPBE single point, 17 runs (spin-polarised): from 7 s (48 atoms, 3×3×3 k-mesh) to 57 s (48 atoms, 128 k-points) on 16 vCPUs, summing to 6.0 min.", "RPBE single point (48 atoms, 28 k-points, light settings): 15 s on 4 vCPUs (Intel Xeon).", "RPBE relaxation, 5 runs (spin-polarised): from 17 s (48 atoms, 3×3×3 k-mesh, 7 steps) to 49 s (96 atoms, 3×3×3 k-mesh, 8 steps) on 16 vCPUs, summing to 2.5 min.", "RPBE single point with band energies, 2 runs (96 atoms, 54 k-points, spin-polarised): 44 s (bands at 6 k-points) and 57 s (bands at 26 k-points) on 16 vCPUs.", "Together these used 2.8 vCPU-hours."]}}